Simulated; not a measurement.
{"material": "amorphous SiO₂/largely crystalline HfO₂ with an oxide layer of 75% La and 25% Tc", "family": "dipole layers between amorphous silica and largely crystalline hafnia", "design": {"dopant": "La", "codopant": "Tc", "share": 25}, "added_cations_1e14_per_cm2": {"La": 5.44, "Tc": 1.81}, "method": "Learned potentials made this structure. NEP89 quenched the two films, and PET-MAD relaxed them, and then, with every mass set to 25 u, melted the middle of the stack at 5000 K, held it at 3200 K for 4.5 ps, cooled it to 1400 K in 9 ps and then to 100 K, and relaxed it. r²SCAN at 500 eV (PAW, Γ point, dipole correction) then relaxed it for up to 12 steps, towards 0.12 eV/Å. Atoms tagged 0 stayed where the potentials put them, and those tagged 2 moved as one body. The undoped stacks' and crystalline oxides' values were calculated beforehand in the DFT code, with the same PAW files. A threshold shift is the vacuum step of a blank, which is the same stack with a layer of HfO₂, less this stack's. In trials with Tc alone, no chain of bonds joined the silica to the hafnia in 8 of 11 cells. The shift of such a cell is that of two separate faces with the oxide between them, and not of a bonded gate stack.", "check_against_measurements": "This method missed its check: for six elements, differences between mean shifts were 0.32 V off, where 0.25 was allowed and predicting no change gives 0.44. That supports a large change's direction, and not its size. The other quantities are unchecked. No measured shift was compared for Tc.", "limits": "There is no silicon channel, gate metal or fixed charge, and the layer was put at the interface by hand. The potentials have no explicit long-range electrostatics. PET-MAD's energies favour large dipoles more than r²SCAN's do, so it probably exaggerates differences between layers. The slab's free faces can set its gap. The melt's height is fixed by an assumed volume for each oxide, which the added thickness mostly repeats.", "note": "This is one small glass. Its step scatters from glass to glass by 0.6 to 1.2 V, depending on the layer, so only the mean of many is a prediction. A state's shares are as the DFT code divides it among the atoms, and another division would give other shares.", "zero_of_the_shifts": "The blank only adds HfO₂ to HfO₂, which should shift nothing, yet its vacuum step lies 0.26 ± 0.05 V from that of the stack with no layer, for an unknown cause. So the zero of these shifts is unsure by about that much, and those from the blank were mostly more negative than the measured ones.", "threshold_shift_of_all_cells_V": {"mean": -0.511, "standard_error": 0.071, "cells": 113, "mean_from_the_stack_with_no_layer": -0.247}, "r2SCAN": {"vacuum_step_hafnia_less_silica_eV": -0.574, "slab_gap_eV": 1.651, "highest_filled_state_shares": {"O": 0.95, "Si": 0.0, "Hf": 0.04, "La": 0.0, "Tc": 0.0}, "lowest_empty_state_shares": {"O": 0.49, "Si": 0.0, "Hf": 0.01, "La": 0.01, "Tc": 0.48}, "threshold_shift_V": -0.194, "largest_force_left_eV_per_angstrom": 0.099, "dopants": {"La": {"effective_coordination_number": 5.29, "oxygen_bond_angstrom": 2.384, "share_of_its_oxygens_on_Si": 0.28, "share_of_its_oxygens_on_Hf": 0.75}, "Tc": {"effective_coordination_number": 3.94, "oxygen_bond_angstrom": 1.711, "share_of_its_oxygens_on_Si": 0.0, "share_of_its_oxygens_on_Hf": 0.5}}, "Si_O_Si_bridges": 44, "oxygens_on_one_Si": 8, "O_O_bonds": 0}, "structure_from_the_learned_potentials": {"cell_angstrom": [10.5, 10.5, 30.0], "elements": "O Si Si O O Si Si O O Si O O O O O O Si Si O O O O O Si O O O O O Si O O Si Si Si O O O O O Si O Si O O Si O Si O O O O O O Si Si Si O Si O Si O O O O O Si Si Si O O O O O Hf O O O O O Hf O Hf O Hf O O O O Hf O O O O O Hf O Hf Hf O Hf O O Hf Hf O O O O Hf O O Hf O O Hf Hf O Hf Hf O Hf Hf O O O Hf O O O O Hf O Hf O O Hf Hf O O O O O O La O Tc O La La Tc O O O O O O O O O O O O O La La O La", "tags": "100010010110110111110011000011111010011100101100100110011100101100100111222212212121221211222221122221211212112212211212111111212112211222111111111111111111111111111111", "positions_angstrom": [[2.463, 2.016, 10.457], [0.858, 0.258, 6.453], [0.683, 7.931, 6.105], [0.767, 7.976, 7.735], [8.153, 2.282, 12.921], [5.648, 7.048, 6.36], [1.409, 3.101, 6.518], [6.757, 1.741, 17.377], [6.904, 7.275, 5.308], [3.273, 1.233, 11.629], [0.178, 9.269, 12.016], [8.52, 2.298, 7.981], [7.673, 0.446, 14.849], [4.692, 0.67, 11.02], [2.857, 6.079, 7.825], [2.462, 10.385, 12.141], [2.616, 6.148, 12.072], [8.673, 1.695, 14.419], [9.204, 7.329, 11.125], [1.959, 8.899, 10.019], [10.346, 3.455, 6.26], [1.143, 9.414, 5.571], [3.517, 2.015, 12.973], [9.405, 8.944, 11.05], [4.306, 6.373, 5.704], [8.108, 4.556, 6.759], [7.948, 8.412, 7.392], [8.141, 2.042, 5.508], [8.101, 9.709, 11.547], [7.776, 2.667, 9.357], [8.439, 4.865, 11.729], [2.204, 5.803, 10.517], [5.159, 7.025, 11.273], [8.178, 8.204, 5.771], [5.338, 0.804, 9.516], [1.36, 10.481, 7.976], [1.685, 6.778, 5.577], [4.208, 1.592, 8.62], [5.88, 9.794, 9.18], [5.203, 8.492, 11.914], [8.206, 0.493, 6.061], [6.148, 6.028, 7.508], [8.987, 3.363, 11.995], [6.993, 0.261, 7.156], [1.912, 5.169, 13.108], [1.724, 9.026, 11.632], [1.627, 2.932, 8.105], [8.802, 3.104, 6.584], [9.94, 9.369, 9.549], [5.395, 8.51, 7.089], [6.852, 3.969, 9.01], [8.936, 2.753, 10.483], [4.496, 6.737, 9.779], [9.749, 0.4, 6.575], [2.838, 5.842, 6.231], [2.98, 2.663, 9.052], [8.179, 6.142, 10.766], [6.674, 6.527, 11.126], [6.639, 9.308, 7.824], [1.596, 1.596, 5.885], [0.592, 4.57, 13.847], [2.412, 4.269, 5.945], [4.233, 6.048, 12.222], [6.698, 1.594, 9.848], [9.667, 7.594, 5.582], [8.064, 9.692, 5.066], [3.33, 5.692, 9.328], [0.899, 9.18, 8.826], [7.376, 5.182, 8.076], [8.348, 5.954, 9.136], [10.43, 3.557, 12.712], [3.715, 4.097, 9.254], [4.562, 6.595, 23.122], [4.232, 8.344, 24.933], [3.083, 10.095, 24.507], [7.04, 4.845, 24.887], [0.75, 4.846, 21.263], [9.485, 8.348, 24.93], [7.083, 10.098, 22.928], [5.989, 1.484, 21.212], [0.419, 1.345, 23.401], [5.477, 10.033, 16.333], [5.676, 4.844, 23.409], [3.108, 8.202, 20.773], [3.086, 3.094, 24.505], [1.788, 4.85, 24.883], [3.389, 0.083, 19.764], [7.089, 6.589, 22.926], [7.241, 5.028, 16.406], [9.98, 1.344, 19.534], [4.559, 3.095, 23.114], [4.558, 10.098, 23.123], [9.81, 6.598, 23.118], [1.787, 1.345, 24.873], [9.484, 4.85, 24.934], [7.268, 10.341, 16.852], [5.375, 6.877, 19.14], [8.339, 6.595, 24.51], [5.674, 1.347, 23.412], [9.482, 1.341, 24.929], [8.337, 3.096, 24.516], [4.09, 3.064, 18.941], [1.834, 3.099, 22.921], [7.192, 10.357, 20.69], [0.799, 2.971, 17.028], [7.089, 3.096, 22.929], [0.956, 3.098, 19.063], [9.81, 3.099, 23.125], [9.891, 4.53, 17.366], [4.653, 8.682, 19.612], [9.803, 10.095, 23.112], [7.043, 8.345, 24.879], [1.798, 9.862, 20.783], [1.834, 10.092, 22.92], [1.838, 6.595, 22.921], [10.092, 4.901, 19.523], [1.909, 6.539, 20.808], [4.228, 1.35, 24.933], [4.93, 4.852, 19.26], [3.086, 6.594, 24.508], [0.854, 1.218, 21.155], [8.069, 3.204, 17.373], [7.386, 3.185, 20.804], [1.029, 6.304, 19.088], [8.89, 3.061, 19.284], [8.575, 1.367, 21.038], [0.424, 4.849, 23.406], [5.847, 8.644, 21.241], [1.79, 8.347, 24.878], [2.548, 9.445, 15.241], [5.862, 4.641, 21.195], [8.337, 10.094, 24.509], [7.04, 1.349, 24.888], [9.512, 8.678, 18.887], [9.004, 6.62, 18.863], [4.23, 4.841, 24.928], [0.423, 8.349, 23.402], [5.672, 8.346, 23.409], [6.027, 10.022, 18.974], [10.14, 5.734, 14.384], [6.76, 4.075, 18.884], [9.836, 1.745, 17.372], [3.356, 5.189, 20.48], [5.803, 7.082, 15.272], [6.364, 10.183, 12.746], [8.634, 4.8, 21.001], [2.372, 8.184, 16.387], [10.157, 1.113, 14.317], [1.836, 1.264, 14.379], [2.646, 2.936, 20.739], [5.638, 5.472, 15.776], [0.693, 8.06, 16.83], [0.554, 10.006, 19.16], [4.552, 5.183, 17.111], [2.227, 7.702, 12.376], [2.838, 6.739, 15.667], [8.494, 2.941, 15.414], [8.467, 8.708, 20.559], [2.308, 1.705, 16.658], [5.238, 4.474, 14.497], [3.349, 8.542, 17.785], [0.617, 8.246, 21.26], [1.111, 3.608, 15.067], [8.499, 0.035, 18.853], [4.342, 1.079, 17.764], [7.342, 6.669, 20.606], [8.477, 8.645, 17.1], [9.233, 6.5, 16.263]]}, "structure_after_r2SCAN": {"cell_angstrom": [10.5, 10.5, 30.0], "elements": "O Si Si O O Si Si O O Si O O O O O O Si Si O O O O O Si O O O O O Si O O Si Si Si O O O O O Si O Si O O Si O Si O O O O O O Si Si Si O Si O Si O O O O O Si Si Si O O O O O Hf O O O O O Hf O Hf O Hf O O O O Hf O O O O O Hf O Hf Hf O Hf O O Hf Hf O O O O Hf O O Hf O O Hf Hf O Hf Hf O Hf Hf O O O Hf O O O O Hf O Hf O O Hf Hf O O O O O O La O Tc O La La Tc O O O O O O O O O O O O O La La O La", "tags": "100010010110110111110011000011111010011100101100100110011100101100100111222212212121221211222221122221211212112212211212111111212112211222111111111111111111111111111111", "positions_angstrom": [[2.449, 2.034, 10.442], [0.858, 0.258, 6.453], [0.683, 7.931, 6.105], [0.767, 7.976, 7.735], [8.041, 2.338, 12.829], [5.648, 7.048, 6.36], [1.409, 3.101, 6.518], [6.456, 1.881, 17.215], [6.904, 7.275, 5.308], [3.259, 1.261, 11.617], [0.172, 9.293, 12.017], [8.52, 2.298, 7.981], [7.486, 0.557, 14.762], [4.669, 0.709, 10.989], [2.857, 6.079, 7.825], [2.441, 10.419, 12.113], [2.603, 6.184, 12.053], [8.481, 1.819, 14.368], [9.223, 7.335, 11.122], [1.957, 8.901, 10.017], [10.346, 3.455, 6.26], [1.143, 9.414, 5.571], [3.488, 2.044, 12.958], [9.404, 8.954, 11.047], [4.306, 6.373, 5.704], [8.108, 4.556, 6.759], [7.948, 8.412, 7.392], [8.141, 2.042, 5.508], [8.089, 9.701, 11.54], [7.771, 2.67, 9.35], [8.306, 4.9, 11.697], [2.191, 5.841, 10.497], [5.124, 7.087, 11.246], [8.178, 8.204, 5.771], [5.327, 0.818, 9.493], [1.36, 10.481, 7.976], [1.685, 6.778, 5.577], [4.205, 1.614, 8.596], [5.868, 9.805, 9.17], [5.105, 8.554, 11.877], [8.206, 0.493, 6.061], [6.148, 6.028, 7.508], [8.908, 3.422, 11.953], [6.993, 0.261, 7.156], [1.861, 5.222, 13.074], [1.718, 9.047, 11.625], [1.627, 2.932, 8.105], [8.802, 3.104, 6.584], [9.94, 9.375, 9.547], [5.395, 8.51, 7.089], [6.852, 3.969, 9.01], [8.938, 2.795, 10.453], [4.49, 6.759, 9.751], [9.749, 0.4, 6.575], [2.838, 5.842, 6.231], [2.979, 2.679, 9.048], [8.145, 6.2, 10.749], [6.665, 6.676, 11.096], [6.639, 9.308, 7.824], [1.596, 1.596, 5.885], [0.492, 4.696, 13.779], [2.412, 4.269, 5.945], [4.222, 6.073, 12.184], [6.696, 1.588, 9.83], [9.667, 7.594, 5.582], [8.064, 9.692, 5.066], [3.325, 5.707, 9.326], [0.899, 9.18, 8.826], [7.376, 5.182, 8.076], [8.326, 5.98, 9.127], [10.346, 3.651, 12.658], [3.711, 4.111, 9.26], [4.285, 6.75, 22.954], [3.955, 8.499, 24.765], [2.806, 10.25, 24.339], [6.764, 5.0, 24.718], [0.473, 4.993, 21.094], [9.208, 8.502, 24.762], [6.806, 10.253, 22.759], [5.716, 1.638, 21.023], [0.142, 1.5, 23.232], [5.169, 10.187, 16.117], [5.399, 4.999, 23.24], [2.822, 8.345, 20.58], [2.809, 3.249, 24.336], [1.511, 5.005, 24.715], [3.11, 0.238, 19.614], [6.812, 6.744, 22.757], [6.916, 5.199, 16.247], [9.684, 1.488, 19.398], [4.282, 3.25, 22.946], [4.281, 10.252, 22.954], [9.533, 6.753, 22.949], [1.51, 1.5, 24.705], [9.207, 5.005, 24.765], [6.934, 10.452, 16.756], [5.092, 7.028, 18.952], [8.062, 6.75, 24.342], [5.397, 1.502, 23.244], [9.205, 1.496, 24.76], [8.06, 3.251, 24.347], [3.778, 3.255, 18.75], [1.557, 3.254, 22.752], [6.914, 10.502, 20.528], [0.49, 3.048, 16.885], [6.812, 3.25, 22.761], [0.652, 3.206, 18.903], [9.533, 3.254, 22.957], [9.594, 4.646, 17.207], [4.384, 8.819, 19.457], [9.527, 10.25, 22.944], [6.766, 8.5, 24.711], [1.512, 10.006, 20.617], [1.557, 10.247, 22.752], [1.561, 6.749, 22.752], [9.828, 5.036, 19.356], [1.637, 6.678, 20.643], [3.951, 1.504, 24.764], [4.64, 5.014, 19.131], [2.809, 6.749, 24.34], [0.572, 1.367, 21.001], [7.76, 3.342, 17.243], [7.104, 3.335, 20.65], [0.832, 6.361, 18.893], [8.592, 3.204, 19.145], [8.297, 1.504, 20.898], [0.148, 5.004, 23.238], [5.566, 8.807, 21.061], [1.514, 8.502, 24.709], [2.084, 9.474, 15.106], [5.596, 4.798, 21.022], [8.06, 10.249, 24.341], [6.763, 1.504, 24.72], [9.22, 8.842, 18.708], [8.784, 6.773, 18.699], [3.953, 4.996, 24.759], [0.146, 8.503, 23.234], [5.395, 8.501, 23.24], [5.747, 10.153, 18.764], [10.037, 5.876, 14.272], [6.467, 4.232, 18.72], [9.489, 1.877, 17.235], [3.104, 5.338, 20.381], [5.278, 7.027, 14.908], [6.313, 10.243, 12.703], [8.362, 4.952, 20.835], [1.929, 8.303, 16.342], [9.979, 1.267, 14.346], [1.667, 1.365, 14.278], [2.347, 3.089, 20.577], [5.284, 5.491, 15.602], [0.271, 8.276, 16.882], [0.256, 10.169, 19.01], [4.205, 5.34, 16.948], [2.228, 7.735, 12.378], [2.28, 6.802, 15.692], [8.213, 3.114, 15.276], [8.19, 8.859, 20.398], [1.981, 1.743, 16.541], [4.922, 4.314, 14.473], [3.012, 8.709, 17.63], [0.342, 8.383, 21.071], [0.968, 3.727, 14.998], [8.199, 0.18, 18.698], [4.051, 1.239, 17.636], [7.084, 6.819, 20.438], [8.12, 8.746, 16.944], [8.965, 6.614, 16.117]]}, "run_times": ["melt and quench of 2 cells with the learned potential PET-MAD, 64 runs (168 atoms): 2,134 to 11,784 s each on 4 vCPUs (AMD EPYC, Intel Xeon).", "r²SCAN relaxation, 128 runs (168 atoms): 155 to 1,141 s each on 16 vCPUs (AMD EPYC, Intel Xeon).", "HSE06 single point, 4 runs (168 atoms): 984 to 2,833 s each on 16 vCPUs (AMD EPYC, Intel Xeon)."]}